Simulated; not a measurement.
{"series": "Loss of nPr from As(nPr)Z2 as a radical, in the gas", "what_changes": "the ligand Z, which stays", "about": "These values are gathered from the members' own records, and the series may have further members that aren't given here. A pair of members is compared in the methods that have both. The methods disagree on it if two put it in opposite orders, each by more than any stated margin, and it's otherwise too close to tell if one is within that margin. Signs are counted likewise. A percentage is null where the mean size is within the margin. Agreement between methods doesn't show that they're right.", "quantities": [{"quantity": "the reaction's enthalpy at 298 K, in kJ/mol", "methods_and_checks": ["Single points, in Gaussian bases, on PBE0-D3(BJ) structures, with shared vibrational and spin–orbit terms. CCSD(T) is in a triple-zeta basis, with MP2's correction to quadruple zeta. A member may never have been made. The check that follows covers only the members that are marked as within it. On 36 measured main-group bond enthalpies (nearly all to H, halogens or alkyls, and none of them to Ga or In), ωB97M-V is off by a mean of 10 kJ/mol (3.1%), and passes the marks that were set beforehand."], "members": [{"member": "AsH2(nPr) (Z = H)", "note": "It's within the check.", "ωB97M-V": 253.6, "PBE0-D3(BJ)": 250.5, "r²SCAN-D4": 233.8, "ωB97M(2)": 264.0, "CCSD(T)": 257.6}, {"member": "AsMe2(nPr) (Z = Me)", "note": "It's within the check.", "ωB97M-V": 260.3, "PBE0-D3(BJ)": 253.9, "r²SCAN-D4": 237.6, "ωB97M(2)": 271.2, "CCSD(T)": 265.6}, {"member": "As(nPr)3 (Z = nPr, propyl)", "note": "It's within the check.", "ωB97M-V": 262.3, "PBE0-D3(BJ)": 255.6, "r²SCAN-D4": 239.1, "ωB97M(2)": 272.8, "CCSD(T)": 266.9}, {"member": "As(nPr)Cl2 (Z = Cl)", "note": "It's within the check.", "ωB97M-V": 254.6, "PBE0-D3(BJ)": 248.7, "r²SCAN-D4": 231.9, "ωB97M(2)": 265.1, "CCSD(T)": 259.9}], "agreement": {"margin": 4.0, "all methods": {"on_each_member's_sign": {"agree": 4, "disagree": 0}, "on_each_pair's_order": {"agree": 3, "disagree": 0, "too_close_to_tell": 3}}, "PBE0-D3(BJ) against ωB97M-V": {"on_each_member's_sign": {"agree": 4, "disagree": 0}, "on_each_pair's_order": {"agree": 3, "disagree": 0, "too_close_to_tell": 3}, "mean_difference": -5.53, "mean_absolute_difference_as_percent_of_the_mean_size": 2.1, "mean_absolute_difference_in_changes_between_members_as_percent_of_their_mean_size": 35.5}, "r²SCAN-D4 against ωB97M-V": {"on_each_member's_sign": {"agree": 4, "disagree": 0}, "on_each_pair's_order": {"agree": 3, "disagree": 0, "too_close_to_tell": 3}, "mean_difference": -22.1, "mean_absolute_difference_as_percent_of_the_mean_size": 8.6, "mean_absolute_difference_in_changes_between_members_as_percent_of_their_mean_size": 32.1}, "ωB97M(2) against ωB97M-V": {"on_each_member's_sign": {"agree": 4, "disagree": 0}, "on_each_pair's_order": {"agree": 4, "disagree": 0, "too_close_to_tell": 2}, "mean_difference": 10.6, "mean_absolute_difference_as_percent_of_the_mean_size": 4.1, "mean_absolute_difference_in_changes_between_members_as_percent_of_their_mean_size": 4.7}, "CCSD(T) against ωB97M-V": {"on_each_member's_sign": {"agree": 4, "disagree": 0}, "on_each_pair's_order": {"agree": 4, "disagree": 0, "too_close_to_tell": 2}, "mean_difference": 4.8, "mean_absolute_difference_as_percent_of_the_mean_size": 1.9, "mean_absolute_difference_in_changes_between_members_as_percent_of_their_mean_size": 14.5}}}, {"quantity": "the length of the bond that breaks, in Å", "methods_and_checks": ["Relaxed in PBE0-D3(BJ), in the DFT code. On 33 measured gas-phase bond lengths, PBE0-D3(BJ) is off by a mean of 0.009 Å (0.5%), and passes the marks that were set beforehand."], "members": [{"member": "AsH2(nPr) (Z = H)", "PBE0-D3(BJ)": 1.973}, {"member": "AsMe2(nPr) (Z = Me)", "PBE0-D3(BJ)": 1.97}, {"member": "As(nPr)3 (Z = nPr, propyl)", "PBE0-D3(BJ)": 1.972}, {"member": "As(nPr)Cl2 (Z = Cl)", "PBE0-D3(BJ)": 1.96}]}]}